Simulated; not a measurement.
{"formula": "Ba2CrPaS6", "space_group": "P2_1/c", "property": "relaxed structure and formation energy", "method": {"name": "r²SCAN", "program": "dft", "known_error": "On compounds of Pa to Cm in our tests, with or without rVV10, it missed over 50 measured formation enthalpies by 0.07 to 0.08 eV per atom and 147 volumes by 2.2% on average. Its competing phases and elements may have used any of our builds. Put on one zero, their energies agreed within 0.13 meV per atom in nine of ten, but about one magnetic run in fifty ended in another state."}, "notes": ["A learned potential took the relaxation's first steps, and DFT finished it. No distortion of lower symmetry was looked for, except any that an order of spins or orbitals brings, so the crystal may be unstable against one.", "The values with spin–orbit coupling rest on a further run, with no atom moved and the spins started along c. All the others leave it out. With Pa to Cm we haven't tested the coupling's effect on the formation energy against measurement, and it can differ much between functionals and between programs.", "The hull is built from a list of measured and predicted phases of these elements, in the same method. Most of those were relaxed by a learned potential and then loosely by DFT, which in a few left the potential's cell as it was.", "In our tests the cohesive energies of 22 transition metals missed by 0.4 eV per atom on average, and a compound carries its elements' errors in proportion.", "In our tests the cohesive energies of Th to Cm missed by up to 1 eV per atom.", "A label such as S1 counts that element's sites, in the structure's order.", "Our list of phases has no other structure of this formula, so none was compared.", "Few compounds of Pa have been made, so a missing competing phase is likelier than usual.", "Protactinium has no stable isotope, so this crystal is radioactive.", "r²SCAN can choose the wrong magnetic order, or give one to a crystal that really has none."], "caution": "Some of these results are doubtful; see the notes after them.", "values": {"formation_energy_eV_per_atom": -1.943, "energy_above_hull_meV_per_atom": 0, "cohesive_energy_eV_per_atom": 5.11, "band_gap_eV": 1.62, "gap_is_direct": false, "least_direct_gap_eV": 1.64, "density_g_per_cm3": 5.07, "volume_Å3_per_atom": 24.59, "magnetic_order": "antiferromagnetic", "kind_of_order_is_decided_in_this_method": true, "net_moment_μB_per_formula_unit": 0.0, "formation_energy_with_spin_orbit_eV_per_atom": -1.95, "band_gap_with_spin_orbit_eV": 1.54, "dimensions_of_bonding": 3, "is_polar": false, "nearest_neighbours_Å": {"Cr–S": 2.42, "Pa–S": 2.61, "Ba–S": 3.2}, "neighbours": {"Ba": "12 S at 3.20 to 4.02 Å [distorted BaS₁₂ cuboctahedron]", "Cr": "6 S at 2.42 Å [CrS₆ octahedron]", "Pa": "6 S at 2.61 Å [PaS₆ octahedron]", "S1": "1 Cr at 2.42 Å, 1 Pa at 2.61 Å and 3 Ba (1 at 3.22, 1 at 3.42 and 1 at 3.46 Å)", "S2": "1 Cr at 2.42 Å, 1 Pa at 2.61 Å and 4 Ba (3 at 3.23 to 3.50 and 1 at 3.99 Å)", "S3": "1 Cr at 2.42 Å, 1 Pa at 2.61 Å and 4 Ba at 3.20 to 3.86 Å"}, "lowest_mixture_of_other_formulas": [{"formula": "Ba5Pa3S12", "space_group": "P-62m", "share_of_atoms": 0.667, "formation_energy_eV_per_atom": -2.247, "structure_is_by_analogy": true}, {"formula": "BaCr10S16", "space_group": "P-1", "share_of_atoms": 0.169, "formation_energy_eV_per_atom": -1.179, "structure_is_from": "the Materials Project"}, {"formula": "BaCr2S4", "space_group": "Pmmn", "share_of_atoms": 0.131, "formation_energy_eV_per_atom": -1.477, "structure_is_by_analogy": true}, {"formula": "BaS3", "space_group": "P-42_1m", "share_of_atoms": 0.033, "formation_energy_eV_per_atom": -1.282, "structure_is_from": "the Materials Project"}], "energy_above_that_mixture_meV_per_atom": -9}, "structure": {"cell": {"a": 7.053, "b": 7.015, "c": 12.171, "beta": 125.25}, "sites": [["Ba", "4e", 0.2435, 0.0269, 0.7485], ["Cr", "2a", 0, 0, 0], ["Pa", "2d", 0.5, 0, 0.5], ["S", "4e", 0.1871, 0.2332, 0.4732], ["S", "4e", 0.2389, 0.714, 0.4731], ["S", "4e", 0.292, 0.0017, 0.2401]], "relaxed_in": "r²SCAN", "before_relaxation": {"source": "a calculated one from the Alexandria database", "space_group": "P2_1/c", "cell": {"a": 7.061, "b": 7.027, "c": 12.183, "beta": 125.23}, "sites": [["Ba", "4e", 0.2428, 0.0268, 0.7483], ["Cr", "2a", 0, 0, 0], ["Pa", "2d", 0.5, 0, 0.5], ["S", "4e", 0.1885, 0.235, 0.4738], ["S", "4e", 0.2379, 0.7148, 0.4739], ["S", "4e", 0.2901, 0.0013, 0.2395]]}}, "notes_on_the_results": {"notes": ["Through its 12 S, Ba shares faces with 6 Ba, 4 Cr and 4 Pa, and corners with 12 Ba. Through its 6 S, Cr shares faces with 8 Ba, and corners with 6 Pa. Through its 6 S, Pa shares faces with 8 Ba, and corners with 6 Cr.", "The formation energy is relative to bcc Ba, antiferromagnetic bcc Cr, tetragonal Pa and orthorhombic S₈.", "The relaxed crystal is itself among the listed phases, one from Alexandria.", "The band gap is indirect, from the zone-boundary point k = (0.5, 0.5, −0.5) to Γ. The least direct gap lies at Γ. Here k is in the reciprocal axes of the conventional cell.", "Without a U, the gap in r²SCAN of a compound with moments on an open d shell can be several times too narrow."]}, "run_times": {"relaxation_and_ground_state": ["The learned potential PET-OMat, first guess at the structure, which DFT may not use (20 atoms): 8 s on 4 vCPUs (AMD EPYC).", "r²SCAN single point, 5 runs (20 atoms, 24 k-points): from 13 s (light settings) to 25 s (spin-polarised) on 4 vCPUs (AMD EPYC), summing to 97 s.", "r²SCAN single point, 9 runs (spin-polarised): from 13 s (40 atoms, 12 k-points, light settings) to 33 s (20 atoms, 90 k-points) on 16 vCPUs, summing to 2.8 min.", "r²SCAN relaxation (20 atoms, 24 k-points, spin-polarised, 5 steps): 19 s on 16 vCPUs (Intel Xeon).", "r²SCAN single point with band energies, 4 runs (20 atoms, spin-polarised): from 12 s (18 k-points, bands at 11 k-points) to 51 s (90 k-points, bands at 44 k-points) on 16 vCPUs (AMD EPYC), summing to 2.5 min.", "r²SCAN+SOC single point with band energies (20 atoms, 18 k-points, bands at 11 k-points): 25 s on 16 vCPUs (AMD EPYC).", "Together these used 1.7 vCPU-hours."]}}